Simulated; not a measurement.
{"formula": "C4H10CuN12", "space_group": "P2_1/c", "property": "magnetic ground state among collinear orders", "method": {"name": "r²SCAN+rVV10", "program": "dft", "known_error": "On insulators without a U in our tests, it told rightly whether a magnet has a net moment or is an antiferromagnet in 124 of 135, missed measured ordered moments by 0.4 μB on average, and gave an order to 9 of 22 that really have none. Its competing phases and elements may have used any of our builds. Put on one zero, their energies agreed within 0.13 meV per atom in nine of ten, but about one magnetic run in fifty ended in another state."}, "notes": ["The moments are spins alone, and a site's is that within a sphere whose radius is about 0.4 of its atom's shortest bond.", "A label such as N2 counts that element's sites, in the structure's order.", "Without a U, the gap in r²SCAN+rVV10 of a compound with moments on an open d shell can be several times too narrow."], "caution": "Some of these results are doubtful; see the notes after them.", "structure": {"cell": {"a": 6.148, "b": 9.767, "c": 7.637, "beta": 91.58}, "sites": [["Cu", "2a", 0, 0, 0], ["C", "4e", 0.0375, 0.2466, 0.6582], ["C", "4e", 0.252, 0.6103, 0.9762], ["N", "4e", 0.1565, 0.1514, 0.7404], ["N", "4e", 0.1491, 0.1371, 0.1405], ["N", "4e", 0.1773, 0.7376, 0.8953], ["N", "4e", 0.2465, 0.6402, 0.4861], ["N", "4e", 0.3508, 0.2138, 0.772], ["N", "4e", 0.3474, 0.1614, 0.2132], ["H", "4e", 0.1946, 0.5993, 0.1098], ["H", "4e", 0.1894, 0.5257, 0.8973], ["H", "4e", 0.3071, 0.6677, 0.6078], ["H", "4e", 0.3781, 0.6049, 0.4192], ["H", "4e", 0.4287, 0.6083, 0.9774]], "relaxed_in": "r²SCAN+rVV10", "starting_structure": "a measured one from the Crystallography Open Database"}, "values": {"magnetic_order": "ferromagnetic", "kind_of_order_is_decided_in_this_method": false, "net_moment_μB_per_formula_unit": 1.0, "magnetisation_T": 0.051, "site_moments_μB": {"Cu": 0.64, "N2": 0.05, "N4": 0.04}, "list_of_orders": [{"order": "spins opposed in all of the Cu–Cu pairs at 6.15 Å and none at 6.20 Å", "energy_meV_per_magnetic_atom": -0.3}, {"order": "spins opposed in none of the Cu–Cu pairs at 6.15 Å and all at 6.20 Å", "energy_meV_per_magnetic_atom": 0.0}, {"order": "spins opposed in none of the Cu–Cu pairs at 6.15 Å and half at 6.20 Å", "energy_meV_per_magnetic_atom": 0.0}, {"order": "spins opposed in all of the Cu–Cu pairs at 6.15 Å and half at 6.20 Å", "energy_meV_per_magnetic_atom": 0.0}, {"order": "parallel spins", "energy_meV_per_magnetic_atom": 0}]}, "ground_state": {"method": "r²SCAN+rVV10", "program": "dft", "energy_above_hull_meV_per_atom": 300}, "notes_on_the_results": {"notes": ["By their coarse meshes of k-points, the list's energies can be several meV off.", "The lowest orders that were compared lie within 1 meV per magnetic atom of each other, so in this method the crystal would order only below about 10 K, if at all, unless other pairs of spins couple more strongly.", "The magnetic order is undecided, since the lowest states are too close to rank with confidence. One of them has opposed spins and no net moment, and the values are for another.", "No state is clearly lower than this one, of those found from seven collinear starts. The list's distances and energies, per Cu, are from rougher runs with fewer k-points, on the structure relaxed from parallel spins. With the full k-points, and relaxed only where that promised a gain, the best other state lies 0.3 meV per Cu lower. That is so slight that parallel spins are shown by convention. The gap depends on the order: in r²SCAN+rVV10 and on the same k-points, another state, with opposed spins and no net moment, has a gap that is 0.12 eV wider. The list leaves out further states, from +0.3 up."]}}